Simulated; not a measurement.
{"formula": "SrPb2IrO6", "space_group": "P2_1/c", "property": "relaxed structure and formation energy", "method": {"name": "r²SCAN", "program": "dft", "known_error": "On oxides and halides in our tests, it missed measured formation enthalpies by 0.07 eV per atom and volumes by 1% on average. Its competing phases and elements may have used any of our builds. Put on one zero, their energies agreed within 0.13 meV per atom in nine of ten, but about one magnetic run in fifty ended in another state."}, "notes": ["A learned potential took the relaxation's first steps, and DFT finished it. No distortion of lower symmetry was looked for, except any that an order of spins or orbitals brings, so the crystal may be unstable against one.", "The values with spin–orbit coupling rest on a further run, with no atom moved and the spins started along c. All the others leave it out. In our tests on four compounds of Pb, formation energies lay 0.12 eV per atom below measured enthalpies on average without the coupling, and 0.03 below with it.", "The hull is built from a list of measured and predicted phases of these elements, in the same method. Most of those were relaxed by a learned potential and then loosely by DFT, which in a few left the potential's cell as it was.", "In our tests the cohesive energies of 22 transition metals missed by 0.4 eV per atom on average, and a compound carries its elements' errors in proportion.", "Without spin–orbit coupling, which lowers free atoms of Tl, Pb, Bi and Po, the cohesive energy is too high.", "A label such as O1 counts that element's sites, in the structure's order.", "The formation energy is relative to fcc Sr (ferromagnetic in r²SCAN, unlike the real metal; the moments lower that metal by about 8 meV per Sr atom), fcc Pb, fcc Ir and O₂ molecules.", "Our list of phases has no other structure of this formula, so none was compared.", "Without a U, r²SCAN can turn an insulating oxide or halide with moments into a metal.", "The magnetic orders were compared without spin–orbit coupling, which is strong on Ir, and can change which is lowest.", "r²SCAN can give a metal moments that are too large, or that the real one lacks, and can choose the wrong order."], "caution": "Some of these results are doubtful; see the notes after them.", "structure": {"cell": {"a": 5.606, "b": 6.361, "c": 10.078, "beta": 123.45}, "sites": [["Sr", "2a", 0, 0, 0], ["Pb", "4e", 0.2179, 0.0487, 0.7242], ["Ir", "2d", 0.5, 0, 0.5], ["O", "4e", 0.1836, 0.1591, 0.4811], ["O", "4e", 0.2506, 0.7408, 0.9256], ["O", "4e", 0.3772, 0.0709, 0.2839]], "relaxed_in": "r²SCAN", "before_relaxation": {"source": "a calculated one from the Alexandria database", "space_group": "P2_1/c", "cell": {"a": 5.738, "b": 6.271, "c": 10.175, "beta": 123.8}, "sites": [["Sr", "2a", 0, 0, 0], ["Pb", "4e", 0.219, 0.0392, 0.7251], ["Ir", "2d", 0.5, 0, 0.5], ["O", "4e", 0.1808, 0.1611, 0.475], ["O", "4e", 0.2449, 0.7474, 0.9145], ["O", "4e", 0.3927, 0.0816, 0.2858]]}}, "values": {"formation_energy_eV_per_atom": -1.485, "energy_above_hull_meV_per_atom": 51, "cohesive_energy_eV_per_atom": 4.64, "band_gap_eV": 0.0, "states_at_fermi_level_per_eV_per_atom": 0.04, "unenhanced_sommerfeld_coefficient_mJ_per_K2_per_mol_of_atoms": 0.1, "density_g_per_cm3": 8.75, "volume_Å3_per_atom": 14.99, "magnetic_order": "antiferromagnetic", "kind_of_order_is_decided_in_this_method": true, "net_moment_μB_per_formula_unit": 0.0, "formation_energy_with_spin_orbit_eV_per_atom": -1.436, "band_gap_with_spin_orbit_eV": 0.0, "states_at_fermi_level_with_spin_orbit_per_eV_per_atom": 0.15, "dimensions_of_bonding": 3, "is_polar": false, "nearest_neighbours_Å": {"Ir–O": 1.93, "Pb–O": 2.44, "Sr–O": 2.45}, "neighbours": {"Sr": "6 O (2 at 2.45, 2 at 2.49 and 2 at 2.53 Å) [SrO₆ octahedron, angles 77 to 103°]", "Pb": "6 O at 2.44 to 2.75 Å [1 more O at 3.28 Å]", "Ir": "6 O (2 at 1.93, 2 at 1.94 and 2 at 1.96 Å) [IrO₆ octahedron]", "O1": "1 Ir at 1.96 Å, 2 Pb at 2.44 and 2.45 Å and 1 Sr at 2.45 Å", "O2": "1 Ir at 1.93 Å, 2 Pb at 2.51 and 2.75 Å and 1 Sr at 2.53 Å", "O3": "1 Ir at 1.94 Å, 2 Pb at 2.44 and 2.53 Å and 1 Sr at 2.49 Å"}, "shortest_distances_of_other_pairs_Å": {"Pb–Ir": 3.37, "Sr–Pb": 3.43, "Pb–Pb": 3.82}, "lowest_mixture_of_other_formulas": [{"formula": "Pb4Ir4O13", "space_group": "F-43m", "share_of_atoms": 0.467, "formation_energy_eV_per_atom": -1.123, "structure_is_from": "OQMD"}, {"formula": "SrPbO3", "space_group": "Pnma", "share_of_atoms": 0.333, "formation_energy_eV_per_atom": -1.933, "structure_is_from": "the Materials Project"}, {"formula": "Sr3IrO6", "space_group": "P1", "share_of_atoms": 0.111, "formation_energy_eV_per_atom": -2.306, "structure_is_by_analogy": true}, {"formula": "PbO", "space_group": "P4/nmm", "share_of_atoms": 0.089, "formation_energy_eV_per_atom": -1.248, "structure_is_from": "the Materials Project"}], "energy_above_that_mixture_meV_per_atom": 51}, "notes_on_the_results": {"notes": ["The states at the Fermi level are averaged over about 0.1 eV. Its bands overlap so little that this average may be what gives it most of them, so they and the Sommerfeld coefficient are only rough.", "Through its 6 O, Sr shares faces with 2 Pb, and corners with 6 Pb and 6 Ir. Through its 6 O, Pb shares a face with 1 Sr, edges with 1 Pb and 2 Ir, and corners with 3 Sr, 4 Pb (Pb–O–Pb 106 to 120°) and 2 Ir. Through its 6 O, Ir shares edges with 4 Pb, and corners with 6 Sr and 4 Pb.", "Any gap is under 0.05 eV, as the valence and conduction bands touch or nearly do.", "With spin–orbit coupling it has no gap, as the valence and conduction bands overlap by at least 0.10 eV."]}, "run_times": {"relaxation_and_ground_state": ["The learned potential PET-MAD, first guess at the structure, which DFT may not use (20 atoms): 9 s on 4 vCPUs (Intel Xeon).", "r²SCAN single point, 3 runs (20 atoms): from 25 s (72 k-points, light settings) to 42 s (36 k-points, spin-polarised) on 4 vCPUs (Intel Xeon), summing to 94 s.", "r²SCAN single point, 24 runs (spin-polarised): from 12 s to 1.8 min (both of those: 20 atoms, 72 k-points, light settings) on 16 vCPUs (Intel Xeon), summing to 11 min.", "r²SCAN relaxation, 3 runs (20 atoms, 140 k-points, spin-polarised): from 59 s (8 steps) to 77 s (7 steps) on 16 vCPUs (Intel Xeon), summing to 3.4 min.", "r²SCAN single point with band energies, 2 runs (20 atoms, 140 k-points, spin-polarised): 55 s (bands at 59 k-points) and 99 s (bands at 250 k-points) on 16 vCPUs (Intel Xeon).", "r²SCAN single point with density of states (20 atoms, 80 k-points, 640-point k-mesh for the density of states, spin-polarised): 2.0 min on 16 vCPUs (Intel Xeon).", "r²SCAN+SOC single point with density of states (20 atoms, 80 k-points, 640-point k-mesh for the density of states): 3.3 min on 16 vCPUs (Intel Xeon).", "r²SCAN+SOC single point with band energies (20 atoms, 80 k-points, bands at 11 k-points): 96 s on 16 vCPUs (Intel Xeon).", "Together these used 6.5 vCPU-hours."]}}